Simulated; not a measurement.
{"formula": "Ti8PdAu3", "space_group": "P4/mmm", "property": "electric field gradients and quadrupole couplings", "method": {"name": "r²SCAN", "program": "our DFT code", "known_error": "These runs use's own PAW data, which differ from the ground state's."}, "notes": ["The gradients are for atoms at rest. Vzz is the tensor's principal value of largest size. A coupling is the size of eQVzz/h, for the isotope's tabulated quadrupole moment Q (Stone, IAEA, INDC(NDS)-0833, 2021). A site's number counts its element's sites in the structure's order.", "Spin–orbit coupling is left out, which can move the gradients at and beside Au. In our tests it moved some heavy elements' by next to nothing, and Bi's in Bi₂Se₃ by over half."], "caution": "Some of these results are doubtful; see the notes after them.", "values": {"sites": {"Ti1": {"Vzz_1e21_V_per_m2": 1.29, "asymmetry": 0.0, "isotope": "49Ti", "quadrupole_coupling_size_MHz": 7.72, "highest_NQR_line_MHz": 1.65}, "Ti2": {"Vzz_1e21_V_per_m2": 0.65, "asymmetry": 0.0, "isotope": "49Ti", "quadrupole_coupling_size_MHz": 3.9, "highest_NQR_line_MHz": 0.835}, "Ti3": {"Vzz_1e21_V_per_m2": 0.98, "asymmetry": 0.0, "isotope": "49Ti", "quadrupole_coupling_size_MHz": 5.85, "highest_NQR_line_MHz": 1.25}, "Ti4": {"Vzz_1e21_V_per_m2": 0.59, "asymmetry": 0.0, "isotope": "49Ti", "quadrupole_coupling_size_MHz": 3.52, "highest_NQR_line_MHz": 0.755}, "Pd": {"Vzz_1e21_V_per_m2": -6.48, "asymmetry": 0.0, "isotope": "105Pd", "quadrupole_coupling_size_MHz": 103, "highest_NQR_line_MHz": 31.0}, "Au1": {"Vzz_1e21_V_per_m2": -20.1, "asymmetry": 0.0, "Vzz_axis": "along c", "isotope": "197Au", "quadrupole_coupling_size_MHz": 266, "highest_NQR_line_MHz": 133}, "Au2": {"Vzz_1e21_V_per_m2": -20.4, "asymmetry": 0.0, "Vzz_axis": "along c", "isotope": "197Au", "quadrupole_coupling_size_MHz": 269, "highest_NQR_line_MHz": 135}}}, "structure": {"cell": {"a": 3.04, "c": 21.735}, "sites": [["Ti", "2g", 0, 0, 0.16], ["Ti", "2g", 0, 0, 0.3308], ["Ti", "2h", 0.5, 0.5, 0.0776], ["Ti", "2h", 0.5, 0.5, 0.4146], ["Pd", "1a", 0, 0, 0], ["Au", "1b", 0, 0, 0.5], ["Au", "2h", 0.5, 0.5, 0.2452]], "relaxed_in": "r²SCAN", "starting_structure": "a guess, made by putting other elements into a structure that a learned potential had relaxed, and scaling its cell"}, "ground_state": {"method": "r²SCAN", "program": "our DFT code", "energy_above_hull_meV_per_atom": 51, "magnetic_order": "none"}, "notes_on_the_results": {"notes": ["By Löwdin's projections in our DFT code, Au1's d orbitals hold 9.59 electrons, and dxy + dx²−y² − (dxz + dyz)/2 − dz² is 0.00, with z along the axis of Vzz; Au2's d orbitals hold 9.59 electrons, and dxy + dx²−y² − (dxz + dyz)/2 − dz² is 0.00, with z along the axis of Vzz. These counts move charge from anions to cations, so they compare only between sites with like neighbours, and to about 0.03 electron. A positive imbalance makes Vzz more positive, but uneven p orbitals, which aren't counted, often outweigh it.", "The gradient at Pd is what is left of large parts that cancel. In our repeats of gradients over 0.3 × 10²¹ V/m² that passed our other checks, our DFT code's and VASP's sizes differed by over a quarter at 3 of 36 sites of Pd.", "The gradient at Au1 and Au2 is less sure than the known error says. Those of linear gold(I) were 11 to 38% too small, and those of square-planar gold(III) up to 1.9 mm/s off, most of all where the measured one is near zero.", "At Ti1, Ti2, Ti3, Ti4 and Pd, a coarser mesh of k-points may change the gradient by up to a quarter, or by 0.04 × 10²¹ V/m² where it is small."]}, "run_times": {"this_property": ["Our DFT code, r²SCAN single point with electric field gradients (12 atoms, 900 k-points): 2.4 min on 4 vCPUs (Intel Xeon).", "Our DFT code, r²SCAN single point with electric field gradients on a coarser k-mesh as a check (12 atoms, 512 k-points): 50 s on 4 vCPUs (Intel Xeon).", "Our DFT code, r²SCAN single point (12 atoms, 512 k-points): 66 s on 4 vCPUs (Intel Xeon).", "Together these used 17 vCPU-minutes."]}}